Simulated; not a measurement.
{"formula": "InAl3P4", "space_group": "P-43m", "property": "a dopant's or impurity's charge states, levels and formation energy", "of": {"defect": "Zr on Al's site"}, "series": ["Guests on Al's site in InAl3P4 (P-43m)", "Zr on Al's site in different crystals"], "results": {"r²SCAN": {"method": {"name": "r²SCAN supercell at one k-point, searched from several starting structures in PBEsol, corrected for its size, and set against HSE06's band edges, with the energies of the states that are stable or nearly so from a larger supercell of 96 atoms", "program": "VASP 6.6.1 for the supercells and the alignment of the band edges, and our DFT code for the host's permittivities, gap in HSE06 and competing phases, with our own scripts for the search, the relaxations and the size correction", "known_error": "As it's run here, against 33 measured levels of 4d and 5d metals on a site (21 in Si or Ge), this method was 0.18 eV off on average, or 14% of the gap (35% at worst), and mostly too high, where guessing mid-gap is 26% off. Any that it didn't find in the gap (5) count as at its edge. That passed our mark. As it's run here, 16 levels of single donors were 0.12 eV from measured ones on average, or 39% of their mean depth. It gave no value for 4 more, which may be the harder ones. The tests of the method as it's run here weren't blind: the calculation, and our rules for which values count, were refined after results on those cases had been seen, though nothing was fitted to them. With earlier builds and no larger supercell, a blind test missed our pass mark on 20 donors, whose depths were 0.15 eV from measured ones on average (75% of the mean depth). Formation energies were checked only for 8 interstitial 3d metals in Si, and were 0.43 eV (16%) from measured ones on average, and mostly too low.", "formation_energies": "They are VASP's, all raised by 0.01 eV, which is our DFT code's difference from it on single points at a charge of +1, each with its own elements. That is because VASP's PAW files here are lighter."}, "values": {"host_band_gap_in_HSE06_eV": 2.4, "stable_charges": [1, 0], "further_charges_may_be_stable": true, "transition_levels": [{"charges": "+1/0", "rests_on": "the carrier's orbital in the distorted cell without it, which avoids self-interaction", "above_valence_band_eV": 1.58, "below_conduction_band_eV": 0.82, "kind": "electron localised at the defect"}], "formation_energy_with_fermi_level_at_valence_band_top_eV": {"+1": 0.89, "0": 2.47, "-1": 5.07}, "formation_energy_with_fermi_level_in_mid_gap_eV": 2.09, "growth_for_these_energies": {"favours_the_defect": "most", "chemical_potentials_from_elements_at_0_K_eV": {"Zr": -2.37, "Al": -0.74}, "in_equilibrium_with": ["the phases into which the crystal would decompose, in its place", "solid AlP from the Materials Project", "solid ZrP from the Materials Project"]}, "unpaired_electrons": {"+1": 0, "0": 1}, "capture_of_a_carrier": {"charge_before": 0, "captures": "hole", "zero_phonon_line_eV": 1.58, "relaxation_energy_eV": 0.13, "mean_phonon_energy_meV": null, "huang_rhys_factor": null, "classical_barrier_to_nonradiative_capture_eV": null, "emission_peak_if_radiative_eV": 1.44, "emission_width_at_300_K_eV": 0.2}}, "bader_charges": {"method": "Bader's partition of r²SCAN's density in our DFT code, on VASP's structures and spins, in units of e. They are usually much smaller than formal charges.", "by_the_cell's_charge": {"+1": {"guest": 1.91, "atom_that_it_replaces": 2.2, "nearest_neighbours": [{"element": "P", "count": 4, "mean_charge": -1.7, "in_the_perfect_crystal": -1.89}]}}}, "second_code": {"method": "Our DFT code repeated the stable states in r²SCAN as single points on VASP's structures and spins, with its own PAW files and its own energies of the elements. It then searched each for a lower electronic state, with the spin free and the atoms held. The structures, the band edges, any change in a larger supercell and any hydrogen-like estimate are taken from the first calculation, so those aren't checked. For a localised carrier only the closed shell at its structure was repeated, since its energy is taken from that.", "levels_above_valence_band": {"(+1/0)": {"VASP_eV": 1.58, "dft_eV": 1.59, "difference_as_percent_of_the_gap": 0.4}}, "formation_energy_from_the_elements_in_mid_gap": {"VASP_eV": 0.46, "dft_eV": 0.46, "difference_as_percent": 1.1}, "search_by_charge": {"+1": "It found no state more than 0.05 eV lower."}}}, "HSE06": {"method": {"name": "HSE06 supercell at one k-point, with the atoms relaxed from where r²SCAN left them after a search in PBEsol, and corrected for its size, with r²SCAN's changes of energy in a larger supercell of 96 atoms", "program": "Our DFT code, after the semilocal runs in VASP 6.6.1, with our own scripts for the search, the relaxations and the size correction", "known_error": "As it's run here, against 33 measured levels of 4d and 5d metals on a site (21 in Si or Ge), this method was 0.12 eV off on average, or 10% of the gap (32% at worst), and mostly too high, where guessing mid-gap is 26% off. Any that it didn't find in the gap (6) count as at its edge. That passed our mark. As it's run here, 19 levels of single donors were 0.10 eV from measured ones on average, or 32% of their mean depth. It gave no value for 1 more, which may be the harder ones. The tests of the method as it's run here weren't blind: the calculation, and our rules for which values count, were refined after results on those cases had been seen, though nothing was fitted to them. With an earlier build of VASP, no larger supercell and the atoms held, a blind test missed our pass mark on 20 donors, whose depths were 0.13 eV from measured ones on average (59% of the mean depth)."}, "values": {"host_band_gap_eV": 2.4, "stable_charges": [1, 0], "further_charges_may_be_stable": true, "transition_levels": [{"charges": "+1/0", "above_valence_band_eV": 1.63, "below_conduction_band_eV": 0.77}], "capture_of_a_carrier": {"charge_before": 0, "captures": "hole", "zero_phonon_line_eV": 1.63, "relaxation_energy_eV": 0.15, "mean_phonon_energy_meV": 43, "huang_rhys_factor": 3.4, "classical_barrier_to_nonradiative_capture_eV": 3.76, "emission_peak_if_radiative_eV": 1.48, "emission_width_at_300_K_eV": 0.23}}}, "DD-RSH-CAM": {"method": {"name": "DD-RSH-CAM supercell at one k-point, with the atoms relaxed from where r²SCAN left them after a search in PBEsol, and corrected for its size, with r²SCAN's changes of energy in a larger supercell of 96 atoms", "program": "Our DFT code, after the semilocal runs in VASP 6.6.1, with our own scripts for the search, the relaxations and the size correction", "known_error": "As it's run here, against 31 measured levels of 4d and 5d metals on a site (21 in Si or Ge), this method was 0.17 eV off on average, or 13% of the gap (32% at worst), and mostly too high, where guessing mid-gap is 25% off. Any that it didn't find in the gap (6) count as at its edge. That passed our mark. It gave no value for 2 more. As it's run here, 20 levels of single donors were 0.15 eV from measured ones on average, or 50% of their mean depth, and mostly too deep. The tests of the method as it's run here weren't blind: the calculation, and our rules for which values count, were refined after results on those cases had been seen, though nothing was fitted to them. With an earlier build of VASP, no larger supercell and the atoms held, a blind test missed our pass mark on 17 donors, whose depths were 0.19 eV from measured ones on average (79% of the mean depth)."}, "values": {"host_band_gap_eV": 2.55, "stable_charges": [1, 0], "further_charges_may_be_stable": true, "transition_levels": [{"charges": "+1/0", "above_valence_band_eV": 1.71, "below_conduction_band_eV": 0.84}], "capture_of_a_carrier": {"charge_before": 0, "captures": "hole", "zero_phonon_line_eV": 1.71, "relaxation_energy_eV": 0.14, "mean_phonon_energy_meV": 43, "huang_rhys_factor": 3.4, "classical_barrier_to_nonradiative_capture_eV": 4.26, "emission_peak_if_radiative_eV": 1.57, "emission_width_at_300_K_eV": 0.22}}}}, "agreement": "The functionals r²SCAN, HSE06 and DD-RSH-CAM agree that this defect can turn positive (a donor level), and that it is stable at a charge of +1 and 0. A level counts here however deep it is, and needn't dope the crystal. Further charges may be stable in each. The one level that can be compared is (+1/0): r²SCAN, HSE06 and DD-RSH-CAM put it 66%, 68% and 67% of the way up their gaps, and differ by 2% of the gap. These results aren't independent: the hybrids start from r²SCAN's structures and spins, or from each other's, and try no other charge, and r²SCAN takes HSE06's band edges.", "formation_energy_from_the_elements_in_mid_gap": {"about": "The guest comes from its element at 0 K, and any atom that it replaces returns to its own, so no compound limits their chemical potentials. The Fermi level is in the middle of HSE06's gap, and each method has its own lowest charge there. The elements have r²SCAN's structures and magnetic orders in each method, but for weak moments and moves worth under 0.05 eV, and any change that r²SCAN found in a larger supercell is added in each. Unless it's noted otherwise, the r²SCAN and rev-vdW-DF2 values are VASP's, shifted by our DFT code's difference from it on single points in r²SCAN. The HSE06 value comes from the same code and supercells as its levels, with no dispersion forces. The rev-vdW-DF2 value comes from single points in VASP on r²SCAN's structures and spins, at each charge within 0.5 eV of the lowest in r²SCAN. HSE06's and rev-vdW-DF2's formation energies haven't been checked against measurements. HSE06's value rests on elemental Zr, and a hybrid is poorly suited to a metal with partly filled d bands.", "r²SCAN": {"program": "VASP, shifted towards our DFT code", "charge": 1, "energy_eV": 0.46}, "HSE06": {"program": "our DFT code", "charge": 1, "energy_eV": 0.57, "by_charge_with_fermi_level_at_valence_band_top_eV": {"+1": -0.63, "0": 0.99}}, "rev-vdW-DF2": {"program": "VASP, shifted towards our DFT code", "charge": 1, "energy_eV": 0.77}, "agreement": {"on_the_sign": "they agree", "spread_eV": 0.31, "spread_as_percent_of_the_mean_size": 52}}, "explaining_quantities": {"about": "These are for the first supercell, and the charges that came out stable, except those whose energy is only an estimate. Each functional relaxes from the last one's structure, and stops once it's predicted to gain under 8 meV more (16 in r²SCAN, after its first step), so distances may be a few hundredths of an Å off its own minimum, or still the last one's. One k-point can split bonds that should be equal, by as much as 6% for a soft centre in a narrow gap, and so a splitting of that size doesn't show a real distortion. A guest's move off its site may be false too. Orbitals are Kohn–Sham ones at the supercell's one k-point, which misses the band edges, and count from that functional's own valence-band top with no correction for the cell's charge, so they aren't transition levels. The nearest atoms needn't all be bonded.", "host_band_edges_on_r²SCAN's_structure_with_the_mean_potentials_aligned": {"r²SCAN": {"valence_band_top_eV": 0.0, "conduction_band_bottom_eV": 2.06}, "HSE06": {"valence_band_top_eV": -0.28, "conduction_band_bottom_eV": 2.12}}, "host_static_permittivity_in_r²SCAN_principal_values": [10.2, 10.2, 10.2], "r²SCAN": {"moments_and_shares": "within VASP's atomic spheres", "nearest_atoms_of_the_replaced_atom_Å": {"P": [2.38, 2.38, 2.38, 2.38]}, "by_charge": {"+1": {"nearest_atoms_Å": {"P": [2.53, 2.53, 2.53, 2.53]}, "guest_off_its_site_Å": 0.02, "largest_move_of_a_host_atom_Å": 0.16, "the_cell's_moment_μB": 0, "highest_filled_orbital": {"eV": -0.52, "percent_on_the_guest": 3}, "lowest_empty_orbital": {"eV": 1.64, "percent_on_the_guest": 85}}, "0": {"nearest_atoms_Å": {"P": [2.54, 2.54, 2.54, 2.54]}, "guest_off_its_site_Å": 0.01, "largest_move_of_a_host_atom_Å": 0.17, "percent_of_the_trapped_carrier_on_the_guest": 85}}}, "HSE06": {"moments_and_shares": "Hirshfeld's and Voronoi's, in our DFT code", "nearest_atoms_of_the_replaced_atom_Å": {"P": [2.38, 2.38, 2.38, 2.39]}, "by_charge": {"+1": {"nearest_atoms_Å": {"P": [2.5, 2.51, 2.51, 2.51]}, "guest_off_its_site_Å": 0.02, "largest_move_of_a_host_atom_Å": 0.13, "the_cell's_moment_μB": 0, "highest_filled_orbital": {"eV": -0.57, "percent_on_the_guest": 1}, "lowest_empty_orbital": {"eV": 2.17, "percent_on_the_guest": 54}}, "0": {"nearest_atoms_Å": {"P": [2.54, 2.54, 2.54, 2.54]}, "guest_off_its_site_Å": 0.01, "largest_move_of_a_host_atom_Å": 0.17, "the_cell's_moment_μB": 1, "moment_on_the_guest_μB": 0.69, "highest_filled_orbital": {"eV": 1.43, "percent_on_the_guest": 60}, "lowest_empty_orbital": {"eV": 2.58, "percent_on_the_guest": 28}}}}, "DD-RSH-CAM": {"moments_and_shares": "Hirshfeld's and Voronoi's, in our DFT code", "nearest_atoms_of_the_replaced_atom_Å": {"P": [2.38, 2.38, 2.38, 2.38]}, "by_charge": {"+1": {"nearest_atoms_Å": {"P": [2.5, 2.5, 2.5, 2.5]}, "guest_off_its_site_Å": 0.02, "largest_move_of_a_host_atom_Å": 0.13, "the_cell's_moment_μB": 0, "highest_filled_orbital": {"eV": -0.56, "percent_on_the_guest": 1}, "lowest_empty_orbital": {"eV": 2.36, "percent_on_the_guest": 52}}, "0": {"nearest_atoms_Å": {"P": [2.53, 2.53, 2.54, 2.54]}, "guest_off_its_site_Å": 0.01, "largest_move_of_a_host_atom_Å": 0.17, "the_cell's_moment_μB": 1, "moment_on_the_guest_μB": 0.69, "highest_filled_orbital": {"eV": 1.38, "percent_on_the_guest": 60}, "lowest_empty_orbital": {"eV": 2.76, "percent_on_the_guest": 26}}}}}, "structure": {"host": {"relaxed_in": "r²SCAN", "relaxed_by": "our DFT code", "cell": {"a": 5.579}, "sites": [["In", "1a", 0, 0, 0], ["Al", "3c", 0, 0.5, 0.5], ["P", "4e", 0.261, 0.261, 0.261]], "starting_structure": "an ordered model of a disordered alloy, made by putting other elements into a structure from the Materials Project or the Crystallography Open Database and relaxing it with the learned potential PET-OMat"}, "defect_in_r²SCAN": {"supercell_vectors_Å": [[-5.579, -5.579, 5.579], [-5.579, 5.579, 5.579], [-5.579, 0.0, -11.159]], "the_16_nearest_atoms_from_the_guest_by_charge_Å": {"+1": [["P", 1.58, 1.4, 1.4], ["P", -1.57, 1.4, -1.41], ["P", -1.55, -1.43, 1.4], ["P", 1.55, -1.43, -1.41], ["In", -0.01, 2.81, 2.81], ["In", 0.02, 2.8, -2.83], ["In", 0.05, -2.83, 2.8], ["In", -0.04, -2.83, -2.82], ["Al", -2.84, 0.0, 2.82], ["Al", 2.84, 0.0, -2.83], ["Al", -2.85, 2.83, 0.01], ["Al", 2.85, 2.83, -0.02], ["Al", 2.86, -0.04, 2.83], ["Al", -2.85, -0.03, -2.84], ["Al", -2.84, -2.85, -0.02], ["Al", 2.85, -2.84, 0.01]], "0": [["P", 1.58, -1.42, -1.4], ["P", 1.61, 1.39, 1.39], ["P", -1.6, 1.39, -1.39], ["P", -1.58, -1.42, 1.39], ["In", 0.01, 2.78, 2.77], ["In", -0.01, 2.78, -2.78], ["In", 0.03, -2.8, 2.78], ["In", -0.02, -2.8, -2.78], ["Al", -2.83, -0.02, 2.81], ["Al", 2.84, -0.02, -2.82], ["Al", -2.85, -0.01, -2.82], ["Al", 2.86, -0.01, 2.81], ["Al", -2.85, 2.82, 0.0], ["Al", 2.86, 2.82, -0.01], ["Al", 2.85, -2.84, -0.02], ["Al", -2.85, -2.84, 0.01]]}}}, "notes": {"on all the methods": ["Charges from +1 to −3 were calculated, in a supercell of 48 atoms whose images lie 9.7 Å apart. There, at one mean-value k-point, away from Γ, VASP relaxed 31 defect structures with PBEsol, and then, with r²SCAN, the best at each charge that the defect held. A relaxation stops, often at its first step in the second functional, once it is predicted to gain under 4 meV more in the first or 8 meV in the second (16 after its first step), and that gain is counted. One that runs out of steps may have up to 50 meV left. The size correction (after Kumagai and Oba) uses a static permittivity of 10.2. Of the structures in PBEsol, 12 began from random distortions, at charges of +1, 0 and −1. Where PBEsol left other forms near the best there, the lowest few were relaxed in r²SCAN too. That stage found no clearly lower state that is counted.", "Only the nearest neighbours are listed, so longer bonds may be left out.", "Every value leaves out spin–orbit coupling, which in r²SCAN narrows the host's gap by 0.04 eV (2%).", "The host was relaxed with its symmetry kept. On a coarser k-mesh that both codes took, VASP's gap with the supercell's PAW files differs from our DFT code's in HSE06 by +0.001 eV (+0.1%), and in DD-RSH-CAM by +0.004 eV (+0.1%).", "DD-RSH-CAM's share of exact exchange comes from the electronic permittivity in r²SCAN, and wasn't made self-consistent. Fitted to the screening in the random-phase approximation on r²SCAN's bands, its inverse range is 1.23 Å⁻¹.", "The search can still miss a lower structure. In 91 settled defects of a random sample, twelve further random starting structures at each charge that they held lowered the least energy at some Fermi level by over 0.1 eV in 11, in r²SCAN's first supercell. The median of those falls was 0.4 eV (17% of the gap), and the largest 1.9 eV. Counting unstable charges too, 27 of 424 states fell by over 0.1 eV. This record's values include no such further random structures.", "To scale any error here, 0.1 eV is 4.2% of this crystal's gap in HSE06. The tests and other runs of ours that the methods' notes cite mostly used earlier builds of the programs."], "on r²SCAN": ["Aligned by the mean electrostatic potential, HSE06's valence-band top lies 0.28 eV below r²SCAN's, and its conduction-band bottom 0.06 eV above r²SCAN's, whose gap is 2.06 eV with the supercell's settings. Unless it is said below, a deep level stays put while those edges move, so its depth changes by that edge's shift.", "With r²SCAN, VASP also relaxed the states that are stable or nearly so in a larger supercell, of 96 atoms whose images lie 13.7 Å apart, and corrected them likewise. That changed their energies by −0.01 eV at +1, +0.01 eV at 0, 0.00 eV at 0 with the electron trapped and −0.04 eV at −1. The results include those changes, while the structures and the relaxation that follows a capture are the first cell's. Any other charge takes the change of the nearest one that was repeated without a trapped carrier. Counting from the valence-band top, the first cell alone gave (+1/0) at 1.57 eV.", "At the level (+1/0) the electron is localised on a single Zr (one with 4 P neighbours). Its energy is taken from the orbital that it fills, in the distorted cell with that orbital empty, since r²SCAN would spread it out, and moves with the conduction-band bottom from r²SCAN to HSE06. It isn't known whether the defect can turn negative, since no starting structure put a second electron into the first one's distortion.", "At a charge of +1, it has 4 P at 2.53 Å, where Al had 4 P at 2.38 Å. At a charge of 0 the defect has the localised electron. 85% of its orbital is on one Zr. The Zr's 4 bonds to P, of 2.53 Å, hardly change.", "These energies put the crystal 12 meV per atom above its competing phases of other formulas, which is within the functional's error, so it is taken as level with them, which narrows the chemical potentials' range or fixes them.", "At a charge of 0 the defect can capture a hole from the valence-band top, which frees 1.58 eV. The atoms then move, by 1.3 amu^½ Å in mass-weighted distance, and give 0.13 eV to phonons, so the emission peaks at 1.44 eV. Of that relaxation, 0.06 eV is the correction for the cell's size, mostly for the ions' polarisation beyond it. The motion and its forces are only those within the cell. They relax too little within the cell for the phonons' energy to be told from noise, but by a classical estimate the band is 0.20 eV wide at half its height at 300 K. As it came, that energy is 43 meV, for a Huang–Rhys factor of 3.2, which is only for information. The two states' parabolas cross 3.9 eV up, which is the classical barrier to capture without light. Any error in HSE06's gap passes into these energies. This isn't the light of a transition within Zr's own d or f shells, which wasn't calculated. With so little relaxation the barrier can't be told from noise either. In our tests of an earlier version of this method in GaN, emission peaks were 0.15 to 0.9 eV too low, or 4 to 26% of its gap.", "Where Zr has a partly filled d or f shell, its levels are less sure, since r²SCAN misplaces such a shell.", "HSE06 often makes so wide a gap too narrow, by a few tenths of an eV or, in the widest, by over 2 eV, so levels may lie further from one edge or both than is given, and one just inside the true gap may be missed. The edges' error also passes into the formation energies of charged states, and of those with a shallow or localised carrier.", "The chemical potentials rest on energies at 0 K in r²SCAN, by our DFT code, of the elements, the host and any competing phases, each relaxed within its symmetry and searched for lower magnetic states in small cells. Those phases were picked from lists of known and predicted crystals by earlier calculations and learned potentials' estimates, so one may have been missed. Unmeasured cells that seem to be only the host with a little of the guest weren't counted.", "The formation energy depends only on the difference between the two chemical potentials, and other pairs may give the same."], "on HSE06": ["Our DFT code then relaxed the perfect cell and six of the defect's structures in HSE06, on the same lattice. The perfect cell's atoms moved by up to 0.01 Å, which gained 0.00 eV, and the defect's structures were given the same moves beforehand. The valence-band top and the gap of 2.40 eV are HSE06's by our DFT code for the crystal's own cell, whose atoms were relaxed likewise, but on a k-mesh and with its symmetry kept. That hardly changed the gap.", "At each structure's end our DFT code searched for a lower electronic state, with the net spin free. The atoms were held in that search, so it can miss a state that is lower only once they have moved. For the states that count it found none more than 0.03 eV lower.", "With r²SCAN, VASP also relaxed the states that are stable or nearly so in a larger supercell, of 96 atoms whose images lie 13.7 Å apart, and corrected them likewise. That changed their energies by −0.01 eV at +1, 0.00 eV at 0 and −0.04 eV at −1. HSE06 wasn't run in that cell, and its energies at those charges are given the same changes. Any other charge takes the change of the nearest one that was repeated without a trapped carrier. Where its own electron is spread and not trapped, that state takes the change of the one without it.", "As the Fermi level rises through the gap, the defect's charge goes from +1 to 0. (+1/0) lies 1.63 eV above the valence-band top and 0.77 eV below the conduction-band bottom. No negative state was found to be stable in the gap (but no starting structure put a second electron into the first one's distortion).", "Counting from the valence-band top, the study from r²SCAN's energies, in the same gap, has (+1/0) at 1.58 eV. That study's energy at a charge of 0 isn't plain r²SCAN's, whose self-interaction tends to spread a carrier. The trapped electron's energy is taken from its orbital, as calculated in the same structure without that carrier.", "At a charge of +1, it has 4 P at 2.51 Å, where Al had 4 P at 2.38 Å. At a charge of 0, with one unpaired electron and 69% of the atoms' spin on one Zr, it has 4 P at 2.54 Å, where Al had 4 P at 2.38 Å.", "In HSE06 some of the charge is in a band at a charge of −3, so that state is left out.", "The defect's own relaxation in HSE06 gained 0.01 eV at +1, 0.01 eV at 0 and 0.01 eV at −1. With self-interaction taken out, the study in r²SCAN traps an electron 0.82 eV from the conduction-band bottom, at a charge of 0. Methods can differ by half an eV or more on such a carrier, even on one structure.", "At a charge of 0 the defect can capture a hole from the valence-band top, which frees 1.63 eV. The atoms then move, by 1.3 amu^½ Å in mass-weighted distance, and give 0.15 eV to phonons, so the emission peaks at 1.48 eV. Of that relaxation, 0.06 eV is the correction for the cell's size, mostly for the ions' polarisation beyond it. The motion and its forces are only those within the cell. By the forces that set off that motion, the phonons' mean energy is 43 meV, and so the Huang–Rhys factor is 3.4. That makes the band 0.19 eV wide at half its height in the cold, and 0.23 eV at 300 K. The two states' parabolas cross 3.8 eV up, which is the classical barrier to capture without light. Any error in HSE06's gap passes into these energies. Stiff modes rule the phonons' mean energy, so the Huang–Rhys factor is a lower bound. This isn't the light of a transition within Zr's own d or f shells, which wasn't calculated. This hybrid's light, as it's calculated here, wasn't checked against measurement.", "Where Zr has a partly filled d or f shell, its levels are less sure, since its starting structures and spins come from semilocal functionals, and a hybrid too can misplace such a shell.", "These further numbers aren't settled. A state at a charge of −2 isn't counted, since a carrier is held only weakly or loosely, and a distortion that wasn't calculated might trap it. If it is counted, then by HSE06's own states, at +1, 0, −1, −2 and −3, the uncounted state at a charge of −2 misses being stable by 0.68 eV. The energy of so spread an electron depends on the cell. At its one k-point, the perfect crystal's lowest empty level lies 0.42 eV above the conduction-band bottom, and the electron gains up to 0.13 eV by exchange with itself.", "HSE06 often makes so wide a gap too narrow, by a few tenths of an eV or, in the widest, by over 2 eV, so levels may lie further from one edge or both than is given, and one just inside the true gap may be missed."], "on DD-RSH-CAM": ["Our DFT code then relaxed the perfect cell and six of the defect's structures in DD-RSH-CAM, on the same lattice. The perfect cell's atoms hardly moved. The valence-band top and the gap of 2.55 eV are DD-RSH-CAM's by our DFT code for the crystal's own cell, whose atoms were relaxed likewise, but on a k-mesh and with its symmetry kept. That hardly changed the gap. DD-RSH-CAM's share of exact exchange falls from 100% at short range to 13% at long range, which is the inverse of the crystal's electronic permittivity, and is half way between at 0.4 Å.", "At each structure's end our DFT code searched for a lower electronic state, with the net spin free. The atoms were held in that search, so it can miss a state that is lower only once they have moved. For the states that count it found none more than 0.03 eV lower.", "With r²SCAN, VASP also relaxed the states that are stable or nearly so in a larger supercell, of 96 atoms whose images lie 13.7 Å apart, and corrected them likewise. That changed their energies by −0.01 eV at +1, 0.00 eV at 0 and −0.04 eV at −1. DD-RSH-CAM wasn't run in that cell, and its energies at those charges are given the same changes. Any other charge takes the change of the nearest one that was repeated without a trapped carrier. Where its own electron is spread and not trapped, that state takes the change of the one without it.", "As the Fermi level rises through the gap, the defect's charge goes from +1 to 0. (+1/0) lies 1.71 eV above the valence-band top and 0.84 eV below the conduction-band bottom. No negative state was found to be stable in the gap (but no starting structure put a second electron into the first one's distortion).", "Counting from the valence-band top, the study from r²SCAN's energies, in HSE06's gap of 2.4 eV, has (+1/0) at 1.58 eV. That puts (+1/0) 0.82 eV below HSE06's conduction-band bottom. That study's energy at a charge of 0 isn't plain r²SCAN's, whose self-interaction tends to spread a carrier. The trapped electron's energy is taken from its orbital, as calculated in the same structure without that carrier.", "At a charge of +1, it has 4 P at 2.50 Å, where Al had 4 P at 2.38 Å. At a charge of 0, with one unpaired electron and 69% of the atoms' spin on one Zr, it has 4 P at 2.54 Å, where Al had 4 P at 2.38 Å.", "In DD-RSH-CAM some of the charge is in a band at a charge of −3, so that state is left out.", "The defect's own relaxation in DD-RSH-CAM gained 0.01 eV at +1, 0.01 eV at 0 and 0.01 eV at −1. With self-interaction taken out, the study in r²SCAN traps an electron 0.82 eV from the conduction-band bottom, at a charge of 0. Methods can differ by half an eV or more on such a carrier, even on one structure.", "At a charge of 0 the defect can capture a hole from the valence-band top, which frees 1.71 eV. The atoms then move, by 1.3 amu^½ Å in mass-weighted distance, and give 0.14 eV to phonons, so the emission peaks at 1.57 eV. Of that relaxation, 0.06 eV is the correction for the cell's size, mostly for the ions' polarisation beyond it. The motion and its forces are only those within the cell. By the forces that set off that motion, the phonons' mean energy is 43 meV, and so the Huang–Rhys factor is 3.4. That makes the band 0.18 eV wide at half its height in the cold, and 0.22 eV at 300 K. The two states' parabolas cross 4.3 eV up, which is the classical barrier to capture without light. Any error in DD-RSH-CAM's gap passes into these energies. Stiff modes rule the phonons' mean energy, so the Huang–Rhys factor is a lower bound. This isn't the light of a transition within Zr's own d or f shells, which wasn't calculated. This hybrid's light, as it's calculated here, wasn't checked against measurement.", "Where Zr has a partly filled d or f shell, its levels are less sure, since its starting structures and spins come from semilocal functionals, and a hybrid too can misplace such a shell.", "These further numbers aren't settled. A state at a charge of −2 isn't counted, since a carrier is held only weakly or loosely, and a distortion that wasn't calculated might trap it. If it is counted, then by DD-RSH-CAM's own states, at +1, 0, −1, −2 and −3, the uncounted state at a charge of −2 misses being stable by 0.51 eV. The energy of so spread an electron depends on the cell. At its one k-point, the perfect crystal's lowest empty level lies 0.43 eV above the conduction-band bottom, and the electron gains up to 0.23 eV by exchange with itself."]}, "run_times": ["HSE06 single point, with a search for lower states, in our DFT code, 2 runs (48 atoms): 39 to 54 s each on 8 vCPUs (AMD EPYC, Intel Xeon).", "HSE06 relaxation, with a search for lower states, in our DFT code, 7 runs (48 atoms): 34 to 1,068 s each on 8 vCPUs (AMD EPYC, Intel Xeon).", "HSE06 band edges of the host in our DFT code, 2 runs (8 atoms): 5 to 9 s each on 16 vCPUs (AMD EPYC).", "HSE06 relaxation of the host's own cell in our DFT code (8 atoms): 13 s on 8 vCPUs (AMD EPYC).", "DD-RSH-CAM single point, with a search for lower states, in our DFT code, 2 runs (48 atoms): 67 to 113 s each on 8 vCPUs (AMD EPYC, Intel Xeon).", "DD-RSH-CAM relaxation, with a search for lower states, in our DFT code, 7 runs (48 atoms): 33 to 1,929 s each on 8 vCPUs (AMD EPYC, Intel Xeon).", "DD-RSH-CAM band edges of the host in our DFT code, 2 runs (8 atoms): 6 to 10 s each on 16 vCPUs (AMD EPYC).", "DD-RSH-CAM relaxation of the host's own cell in our DFT code (8 atoms): 36 s on 8 vCPUs (Intel Xeon).", "HSE06 single point of a reference in our DFT code, 2 runs (1 to 2 atoms): 11 to 18 s each on 8 vCPUs (AMD EPYC).", "r²SCAN single point, with a search for lower states, in our DFT code, 3 runs (48 atoms): 22 to 37 s each on 8 vCPUs (AMD EPYC, Intel Xeon).", "r²SCAN single point of a reference in our DFT code, 2 runs (1 to 2 atoms): 7 to 13 s each on 8 vCPUs (Intel Xeon)."]}